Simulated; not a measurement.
{"material": "amorphous Hf₆₂Al₂₃Si₁₅ oxide", "family": "amorphous high-κ oxides", "design": {"base": "Hf", "second": "Si", "second_percent": 15, "third": "Al", "third_percent": 23, "fourth": null, "fourth_percent": 0, "nitrogen": 0}, "nominal_atomic_percent": {"Al": 7.97, "Hf": 21.49, "O": 65.34, "Si": 5.2}, "method": "One cell of this glass, which learned potentials quenched from the melt and DFT then relaxed. One cell's values scatter about the glass's. Springs kept the hot anions from pairing. So fast a quench leaves more disorder than a real glass has, and the composition may really crystallise or unmix. VASP then calculated the cells in r²SCAN+rVV10 at one k-point, without spin. A cell counts as relaxed if no force is over 0.15 eV/Å. A learned potential proposes how the ions follow a strain or a field, and directions in which it slides are pinned. That can leave one cell's modulus a fifth too high. The moduli are Voigt's averages, an upper bound. Neighbours are counted within 1.32 times the cation's usual distance to its three nearest anions, and their means are over the cations. The mean bond length averages each kind of bond's median. The formation energy is from the elements' crystals and molecules, whose runs had their own cutoff and k-meshes, with no correction. The electrons' responses are plain r²SCAN's. The spectrum is of independent electrons on a finer mesh, with the empty bands raised by HSE06's shift. Tauc's line is fitted where α is 30,000 to 200,000 per cm, and no gap is given where it ends well below the cells' lowest transitions. The index is at 633 nm, from ε∞ in a finite field, with that spectrum's dispersion.", "check_against_measurements": {"summary": "Against measurements on dense films and bulk glasses of oxides and oxynitrides, this method's mean error, and its root-mean-square error in a change, were: density 1% low and 5% (45 cases); Young's modulus 18% low and 21% (29 cases); index 1% high and 3% (34 cases); dielectric constant κ 3% low and 37% (76 cases); Tauc gap 13% low and 23% (31 cases, and 1 with no value). Over amorphous materials of all sorts, they were 1% high and 2% for 50 bond lengths, and 1% high and 13% for 53 coordination numbers. No formation energy or thermal conductivity was compared.", "properties": {"density": {"bar": "met", "least_change_taken_as_resolved": "12%"}, "Young's modulus": {"bar": "missed, with an error in a change of 21% (23% among films), against a bar of 11% and 64% for predicting no change", "least_change_taken_as_resolved": "26%"}, "refractive index": {"bar": "missed, with an error in a change of 4.1% among films, against a bar of 3.5% and 19% for predicting no change", "least_change_taken_as_resolved": "7%"}, "dielectric constant κ": {"bar": "missed, with an error in a change of 37% (45% among films), against a bar of 15% and 90% for predicting no change", "least_change_taken_as_resolved": "57%"}, "Tauc gap": {"bar": "missed, with an error in a change of 23%, against a bar of 9% and 39% for predicting no change", "least_change_taken_as_resolved": "26%"}, "mean bond length": {"bar": "missed, with an error in a change of 2.7% among films, against a bar of 2% and 22% for predicting no change", "least_change_taken_as_resolved": "4%"}, "mean coordination number": {"bar": "missed, with an error in a change of 13% (15% among films), against a bar of 10% and 69% for predicting no change", "least_change_taken_as_resolved": "17%"}}}, "atoms_in_the_cell": {"Al": 8, "Hf": 21, "O": 64, "Si": 5}, "density_g_per_cm3": 7.442, "youngs_modulus_gpa": 160.825, "mean_coordination": 5.618, "mean_bond_length_angstrom": 2.001, "formation_energy_ev_per_atom": -3.502, "static_dielectric_constant": 14.77, "refractive_index": 1.955, "tauc_gap_ev": 5.589, "bulk_modulus_gpa": 133.17, "shear_modulus_gpa": 61.917, "electronic_dielectric_constant": 3.73, "hse06_gap_between_levels_at_gamma_ev": 5.558, "failures": [], "structure_from_the_learned_potential": {"cubic_cell_side_angstrom": 10.47, "positions_angstrom": {"Al": [[2.841, 10.446, 1.23], [1.076, 2.633, 2.017], [6.207, 3.41, 6.08], [9.086, 6.173, 7.697], [4.061, 2.579, 1.236], [5.352, 8.742, 6.167], [4.632, 3.239, 8.835], [10.14, 10.397, 2.831]], "Hf": [[7.901, 8.296, 0.389], [9.3, 4.846, 1.601], [1.249, 2.537, 9.393], [5.835, 4.928, 1.055], [2.539, 5.362, 0.613], [3.222, 7.875, 3.465], [7.835, 3.491, 9.098], [9.862, 7.151, 4.597], [3.263, 4.174, 4.176], [5.735, 6.349, 8.327], [3.06, 0.041, 8.255], [8.763, 4.113, 4.91], [1.449, 2.141, 5.462], [7.193, 1.944, 2.979], [5.937, 6.145, 4.612], [4.78, 8.271, 0.247], [0.526, 8.039, 1.299], [7.095, 9.222, 3.847], [8.536, 9.111, 7.334], [9.426, 0.687, 10.304], [1.343, 9.472, 5.609]], "O": [[3.192, 4.069, 2.18], [7.575, 1.383, 9.308], [3.401, 9.867, 10.133], [1.64, 7.689, 4.742], [0.791, 0.56, 9.482], [1.381, 9.764, 1.873], [9.677, 5.673, 6.091], [10.128, 8.505, 3.174], [9.711, 2.664, 9.804], [4.126, 4.819, 7.852], [5.634, 3.066, 2.075], [7.338, 0.948, 1.193], [7.715, 4.156, 0.665], [0.692, 0.424, 4.346], [2.249, 4.114, 6.108], [9.21, 0.551, 7.198], [5.02, 4.188, 5.033], [9.689, 5.464, 3.507], [6.991, 9.416, 6.07], [8.44, 3.189, 7.149], [3.513, 2.007, 4.677], [1.395, 3.144, 3.677], [3.813, 8.935, 1.887], [6.481, 6.932, 10.326], [4.239, 6.365, 1.016], [1.839, 6.76, 2.127], [4.315, 7.497, 8.971], [7.621, 7.233, 7.785], [6.087, 4.567, 9.348], [8.415, 0.241, 3.51], [0.696, 4.176, 1.096], [6.79, 8.61, 1.982], [4.469, 9.829, 7.154], [5.237, 8.25, 4.365], [2.272, 1.967, 0.787], [5.721, 0.484, 3.9], [1.767, 8.921, 7.743], [5.862, 2.779, 7.635], [7.141, 4.997, 5.861], [2.068, 0.607, 6.544], [9.878, 2.454, 5.321], [8.638, 3.367, 2.94], [10.266, 1.428, 1.763], [10.15, 7.493, 8.208], [5.113, 1.761, 10.264], [1.559, 7.224, 10.02], [9.456, 9.539, 1.132], [9.298, 6.836, 0.964], [7.209, 2.628, 4.884], [3.812, 1.041, 2.308], [6.157, 9.688, 10.12], [6.518, 5.649, 2.762], [1.849, 4.516, 9.018], [3.227, 9.836, 4.384], [8.625, 9.446, 9.32], [8.958, 5.07, 8.967], [0.555, 2.495, 7.424], [9.936, 8.739, 5.93], [4.014, 3.96, 10.462], [5.297, 7.006, 6.477], [1.984, 6.429, 7.396], [3.88, 6.087, 4.005], [7.832, 7.401, 4.489], [3.143, 2.104, 8.546]], "Si": [[2.538, 4.929, 7.548], [6.429, 0.818, 10.318], [4.095, 0.686, 3.897], [9.535, 2.058, 6.896], [1.286, 7.506, 8.396]]}}, "structure_relaxed_by_dft": {"cubic_cell_side_angstrom": 10.459, "positions_angstrom": {"Al": [[2.832, 10.438, 1.237], [1.076, 2.61, 2.016], [6.226, 3.4, 6.089], [9.067, 6.164, 7.684], [4.055, 2.57, 1.238], [5.326, 8.753, 6.155], [4.612, 3.243, 8.83], [10.14, 10.377, 2.826]], "Hf": [[7.897, 8.263, 0.372], [9.297, 4.819, 1.577], [1.226, 2.577, 9.399], [5.818, 4.92, 1.08], [2.54, 5.367, 0.623], [3.219, 7.861, 3.458], [7.792, 3.473, 9.086], [9.874, 7.128, 4.592], [3.281, 4.17, 4.18], [5.719, 6.333, 8.319], [3.032, 0.071, 8.261], [8.76, 4.114, 4.888], [1.454, 2.151, 5.457], [7.204, 1.93, 2.969], [5.94, 6.14, 4.634], [4.763, 8.265, 0.245], [0.518, 8.028, 1.303], [7.102, 9.197, 3.842], [8.518, 9.104, 7.309], [9.418, 0.674, 10.268], [1.345, 9.468, 5.608]], "O": [[3.227, 4.074, 2.184], [7.558, 1.367, 9.269], [3.391, 9.856, 10.127], [1.626, 7.68, 4.721], [0.806, 0.579, 9.452], [1.383, 9.744, 1.902], [9.672, 5.66, 6.081], [10.089, 8.497, 3.169], [9.675, 2.665, 9.808], [4.123, 4.821, 7.84], [5.636, 3.045, 2.072], [7.343, 0.947, 1.171], [7.693, 4.158, 0.662], [0.689, 0.422, 4.342], [2.243, 4.12, 6.098], [9.225, 0.551, 7.195], [5.03, 4.186, 5.053], [9.687, 5.459, 3.479], [6.971, 9.416, 6.059], [8.408, 3.177, 7.135], [3.522, 2.005, 4.684], [1.412, 3.136, 3.661], [3.812, 8.935, 1.891], [6.459, 6.918, 10.308], [4.239, 6.37, 1.052], [1.833, 6.741, 2.13], [4.281, 7.462, 8.969], [7.61, 7.231, 7.774], [6.055, 4.556, 9.359], [8.414, 0.239, 3.495], [0.722, 4.148, 1.069], [6.795, 8.595, 1.973], [4.443, 9.825, 7.161], [5.238, 8.243, 4.351], [2.275, 1.948, 0.793], [5.729, 0.478, 3.889], [1.755, 8.928, 7.742], [5.865, 2.784, 7.65], [7.146, 4.997, 5.882], [2.058, 0.621, 6.543], [9.875, 2.466, 5.311], [8.654, 3.348, 2.918], [10.261, 1.41, 1.748], [10.135, 7.476, 8.201], [5.101, 1.76, 10.252], [1.563, 7.229, 10.01], [9.456, 9.515, 1.104], [9.297, 6.812, 0.958], [7.208, 2.64, 4.861], [3.806, 1.039, 2.318], [6.148, 9.668, 10.109], [6.533, 5.62, 2.786], [1.844, 4.538, 9.0], [3.232, 9.821, 4.397], [8.609, 9.429, 9.299], [8.927, 5.052, 8.945], [0.55, 2.518, 7.429], [9.925, 8.726, 5.919], [3.991, 3.956, 10.452], [5.288, 7.019, 6.476], [1.984, 6.443, 7.37], [3.885, 6.081, 4.017], [7.829, 7.383, 4.498], [3.122, 2.132, 8.535]], "Si": [[2.536, 4.942, 7.528], [6.418, 0.81, 10.294], [4.102, 0.685, 3.905], [9.525, 2.067, 6.888], [1.284, 7.507, 8.385]]}}, "run_times": ["melt and quench on the learned potential PET-MAD-S 1.6 (with VASP's single points, to correct its pressure), 6 runs (98 to 104 atoms): 6,242 to 7,111 s each on 4 vCPUs (AMD EPYC).", "r²SCAN+rVV10 relaxation in VASP, 6 runs (98 to 104 atoms): 229 to 484 s each on 16 vCPUs (AMD EPYC, Intel Xeon).", "r²SCAN response to a field in VASP, 4 runs (98 to 101 atoms): 1,042 to 3,286 s each on 16 vCPUs (AMD EPYC).", "r²SCAN+rVV10 force constants in VASP, 4 runs (98 to 101 atoms): 578 to 1,061 s each on 16 vCPUs (AMD EPYC).", "r²SCAN+rVV10 elastic constants in VASP, 6 runs (98 to 104 atoms): 750 to 2,169 s each on 16 vCPUs (AMD EPYC).", "HSE06 levels in VASP, 4 runs (98 to 101 atoms): 135 to 528 s each on 16 vCPUs (AMD EPYC, Intel Xeon).", "r²SCAN optical spectrum in VASP, 4 runs (98 to 101 atoms): 451 to 690 s each on 16 vCPUs (AMD EPYC, Intel Xeon)."]}